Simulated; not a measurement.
{"material": "Al0.83Sc0.17N with Lu on 12.5% of the cation sites, stress-free", "series": ["Wurtzites with 6 Lu on cation sites, in a cell of 48 formula units, stress-free: the host changes", "Al0.83Sc0.17N with 6 X on cation sites, in a cell of 48 formula units, stress-free: the element X changes", "Al0.83Sc0.17N with n Lu on cation sites, in a cell of 48 formula units, stress-free: the number n changes"], "method": "Plane-wave PAW DFT in our DFT code, with static nuclei, in a neutral periodic cell of 48 formula units, Al34Sc8Lu6N48. Structures were searched with the learned potential PET-MAD, which also proposed the steps, and relaxed on r²SCAN+rVV10's forces at the k-point (¼, ¼, ¼). Values in r²SCAN, PBEsol and LDA are each relaxed again in that functional, on its own lattice, and HSE06's are single points on the r²SCAN+rVV10 structures. Energies, gaps and charges are taken on four k-points that include Γ, after a search for lower electronic states, which also tries spin in the main method, and in the others if the gap is narrow. A gap is between the last filled and the first empty level there, a defect's included. The smooth cutoff is centred at 570 eV, or 510 eV in HSE06. The cell's size and c/a are free, and it keeps its hexagonal shape. The cations are in one fixed quasi-random arrangement. Coordinations are Hoppe's effective ones, with their weighted bond lengths. The dopants' and vacancies' sites aren't searched again in the reversed state, so it can differ in energy. Uniform reversal is a climbing elastic band on which the columns of atoms along c are held in step. The atoms are otherwise free. A barrier is its top over the starting state. That top wasn't tested for a second unstable direction, so a lower way may lie beside it. The polarisation is half the charge that a reversal moves along c, by Berry phases. Those phases, and the images' and the reversed state's energies, are at (¼, ¼, ¼). The steepest slope is the field along c at which the band's own path would run downhill throughout. Nothing is relaxed in a field, so it only estimates the intrinsic coercive field. Real films switch by nuclei and moving walls, at lower fields. The free path holds no atoms, and its barrier depends on the cell's size. It was searched with PET-MAD, on which its way between the saddles rests. The other methods have only the saddle that is highest in the main one.", "known_errors": ["The checks against measurements give mean differences, for r²SCAN+rVV10 unless another method is named. Our marks were set beforehand. A value's is in brackets, and changes between compositions or stresses have to be within 50% of their size, with 80% going the right way.", "The polarisation, against the remanent one of AlScN, AlBN, AlYN, AlGdN, GaScN and ZnMgO films: 7% off on 15 values (mark 10%); the changes are 37% off; 6 of 6 go the right way. This met our marks.", "The steepest slope of a uniform reversal's energy against its polarisation, in stress-free cells, against alloy films' coercive fields: 4.0 times as large on 9 values (mark 50%). This missed our marks. In clamped AlScN it's 6 times. Films switch by nuclei and moving walls.", "That slope's relative changes, against those of coercive fields: the changes are 39% off; 12 of 14 go the right way. This met our marks.", "Barriers have no measured values. Other dopants weren't checked, nor the effects of vacancies.", "VASP's r²SCAN+rVV10 differs by 1% on 6 barriers (of 228 meV per formula unit on average).", "In undoped crystals, on 24 barriers (of 409 meV per formula unit on average), the differences from the RPA are 3% for r²SCAN+rVV10, 4% for r²SCAN, 8% for PBEsol, 4% for LDA and 2% for HSE06.", "The free path is searched twice, the second time harder, and the lower sound one is kept. ", "Our DFT code warns that the Berry phases' mesh is coarse, but 2×2×4 k-points changed 7 polarisations by 0.2% at most.", "Another quasi-random arrangement of the dopants changed 12 uniform barriers by 4% on average, and 19 meV per formula unit at most."], "starting_state": {"r²SCAN+rVV10": {"a_A": 3.264, "c_A": 5.027, "c_over_a": 1.54, "mean_u": 0.3931, "least_and_most_buckling_of_a_column_A": [0.32, 0.64], "volume_per_cation_site_A3": 23.19, "by_element": {"Al": {"coordination": 4.0, "bond_A": 1.908, "bader_charge_e": 2.49}, "Lu": {"coordination": 4.1, "bond_A": 2.152, "bader_charge_e": 1.92}, "Sc": {"coordination": 3.9, "bond_A": 2.078, "bader_charge_e": 1.89}, "N": {"coordination": 3.7, "bond_A": 1.944, "bader_charge_e": -2.32}}}, "gap_eV": {"r²SCAN+rVV10": 3.88, "HSE06": 4.7}}, "uniform_reversal": {"by the layered hexagonal structure": {"motion": "Each buckled layer flattens, and buckles the other way.", "barrier_meV_per_formula_unit": {"r²SCAN+rVV10": 125.4, "r²SCAN": 135.3, "PBEsol": 91.1, "LDA": 85.8, "HSE06": 125.8}, "polarisation_uC_per_cm2": {"r²SCAN+rVV10": 112.0, "r²SCAN": 112.4, "PBEsol": 110.6, "LDA": 111.6}, "steepest_slope_as_a_field_there_and_back_MV_per_cm": {"r²SCAN+rVV10": [16.6, 17.7], "r²SCAN": [17.5, 18.8], "PBEsol": [12.8, 13.8], "LDA": [12.6, 13.5]}, "reversed_state's_energy_meV_per_formula_unit": {"r²SCAN+rVV10": -0.3, "r²SCAN": -0.3, "PBEsol": -0.5, "LDA": -0.4}, "r²SCAN+rVV10": {"anions'_mean_travel_against_the_cations_A": 1.077, "effective_charge_of_an_anion_over_that_travel_e": -3.01, "images": {"charge_switched_uC_per_cm2": [0.0, 7.5, 17.3, 31.1, 50.4, 76.4, 102.4, 137.2, 167.6, 190.1, 205.8, 216.5, 223.9], "energy_meV_per_formula_unit": [0.0, 7.6, 28.8, 61.6, 97.6, 120.3, 122.8, 124.8, 109.7, 71.8, 32.9, 7.9, -0.3], "largest_force_left_eV_per_A": 0.03}}, "top": {"r²SCAN+rVV10": {"a_A": 3.419, "c_A": 4.376, "c_over_a": 1.28, "mean_u": 0.5223, "least_and_most_buckling_of_a_column_A": [-0.12, -0.06], "volume_per_cation_site_A3": 22.15, "by_element": {"Al": {"coordination": 4.3, "bond_A": 1.96, "bader_charge_e": 2.51}, "Lu": {"coordination": 4.8, "bond_A": 2.177, "bader_charge_e": 1.92}, "Sc": {"coordination": 4.7, "bond_A": 2.108, "bader_charge_e": 1.88}, "N": {"coordination": 4.2, "bond_A": 1.999, "bader_charge_e": -2.33}}}, "gap_eV": {"r²SCAN+rVV10": 2.19, "HSE06": 3.04}}}}, "lowest_free_path_found": {"search": "PET-MAD relaxed 10 paths, towards 1 reversed state. The one that was kept, by its r²SCAN+rVV10 top, began as the route by the layered hexagonal structure, taken by single columns. It has 17 high summits in PET-MAD, of which r²SCAN+rVV10 refined 1.", "barrier_meV_per_formula_unit": {"r²SCAN+rVV10": 58.0, "r²SCAN": 54.9, "PBEsol": 56.3, "LDA": 59.0, "HSE06": 52.2}, "r²SCAN+rVV10": {"barrier_eV_per_cell": 2.78, "barrier_over_the_lowest_uniform_one": 0.46, "columns_at_the_top": {"under a fifth of the way": 14, "on their way": 1, "over four fifths of the way": 9}}, "top": {"r²SCAN+rVV10": {"a_A": 3.278, "c_A": 5.055, "c_over_a": 1.542, "mean_u": 0.4759, "least_and_most_buckling_of_a_column_A": [-0.65, 0.64], "volume_per_cation_site_A3": 23.51, "by_element": {"Al": {"coordination": 3.9, "bond_A": 1.902, "bader_charge_e": 2.49}, "Lu": {"coordination": 4.1, "bond_A": 2.164, "bader_charge_e": 1.94}, "Sc": {"coordination": 3.9, "bond_A": 2.081, "bader_charge_e": 1.89}, "N": {"coordination": 3.7, "bond_A": 1.938, "bader_charge_e": -2.32}}}, "gap_eV": {"r²SCAN+rVV10": 3.28, "HSE06": 4.07}}}, "changes": {"from": "AlN with Sc on 16.7% of the cation sites, stress-free", "the barrier to uniform reversal by the layered hexagonal structure, in meV per formula unit": {"r²SCAN+rVV10": -24.0, "r²SCAN": -23.4, "PBEsol": -24.9, "LDA": -25.9, "HSE06": -21.1, "methods_agree_on_the_sign": "yes"}, "the barrier on the lowest free path found, in meV per formula unit": {"r²SCAN+rVV10": -18.8, "r²SCAN": -19.1, "PBEsol": -17.5, "LDA": -17.4, "HSE06": -21.5, "methods_agree_on_the_sign": "yes"}, "the polarisation that reverses by the layered hexagonal structure, in μC/cm²": {"r²SCAN+rVV10": -11.4, "r²SCAN": -11.1, "PBEsol": -11.7, "LDA": -12.2, "methods_agree_on_the_sign": "yes"}}, "r²SCAN+rVV10_structure_at_the_top_by_the_layered_hexagonal_structure": {"cell_A": [[10.257, 0.0, 0.0], [0.0, 11.843, 0.0], [0.0, 0.0, 8.751]], "fractional_positions": {"Al": "0.0022 0.9987 0.9687; 0.1672 0.2387 0.9688; 0.9984 0.1596 0.2094; 0.1718 0.4091 0.2086; 0.9941 0.0004 0.4659; 0.9975 0.1547 0.7240; 0.0042 0.4996 0.9746; 0.1643 0.7596 0.9615; 0.1658 0.9264 0.2138; 0.0050 0.5020 0.4597; 0.1649 0.7585 0.4727; 0.0005 0.6739 0.7233; 0.1597 0.9218 0.7208; 0.3298 0.9969 0.9637; 0.4997 0.2436 0.9705; 0.3378 0.1620 0.2057; 0.4954 0.4052 0.2154; 0.5068 0.2431 0.4631; 0.3389 0.1567 0.7279; 0.3333 0.4979 0.9707; 0.4982 0.7601 0.9633; 0.4979 0.9246 0.2161; 0.4989 0.7574 0.4709; 0.5046 0.9211 0.7182; 0.8366 0.2425 0.9667; 0.6667 0.1653 0.2184; 0.6682 0.0043 0.4645; 0.8320 0.2375 0.4673; 0.6670 0.1602 0.7161; 0.8321 0.7590 0.9630; 0.8340 0.9262 0.2136; 0.6613 0.4976 0.4610; 0.6619 0.6736 0.7185; 0.8334 0.9248 0.7226", "Lu": "0.1677 0.2409 0.4654; 0.1649 0.4124 0.7279; 0.0027 0.6727 0.2144; 0.8361 0.4136 0.7148; 0.6639 0.5021 0.9746; 0.8301 0.7569 0.4793", "Sc": "0.3352 0.9949 0.4729; 0.5015 0.4066 0.7180; 0.3326 0.6744 0.2148; 0.3368 0.5028 0.4626; 0.3327 0.6769 0.7214; 0.6654 0.0024 0.9727; 0.8384 0.4045 0.2222; 0.6590 0.6757 0.2202", "N": "0.0005 0.0006 0.2243; 0.1690 0.2412 0.2120; 0.9865 0.1561 0.4806; 0.1603 0.4210 0.4706; 0.9981 0.9972 0.7352; 0.1667 0.2255 0.7413; 0.9988 0.1615 0.9791; 0.1689 0.4119 0.9847; 0.0148 0.4911 0.2223; 0.1713 0.7715 0.2279; 0.0140 0.6624 0.4886; 0.1500 0.9176 0.4821; 0.0009 0.5180 0.7388; 0.1547 0.7633 0.7331; 0.9992 0.6717 0.9681; 0.1658 0.9217 0.9772; 0.3320 0.0026 0.2235; 0.4998 0.2424 0.2237; 0.3537 0.1642 0.4846; 0.5087 0.4033 0.4718; 0.3329 0.9934 0.7328; 0.5033 0.2312 0.7354; 0.3361 0.1601 0.9753; 0.4848 0.4043 0.9836; 0.3348 0.4902 0.2207; 0.4962 0.7690 0.2302; 0.3317 0.6840 0.4787; 0.5151 0.9158 0.4802; 0.3399 0.5042 0.7345; 0.5097 0.7630 0.7302; 0.3324 0.6706 0.9754; 0.4878 0.9176 0.9795; 0.6650 0.0032 0.2303; 0.8350 0.2311 0.2311; 0.6667 0.1659 0.4756; 0.8371 0.4144 0.4692; 0.6667 0.0007 0.7267; 0.8335 0.2290 0.7288; 0.6686 0.1772 0.9836; 0.8491 0.4052 0.9812; 0.6550 0.4933 0.2339; 0.8267 0.7688 0.2229; 0.6478 0.6606 0.4830; 0.8309 0.9363 0.4829; 0.6620 0.5128 0.7216; 0.8306 0.7574 0.7357; 0.6634 0.6864 0.9741; 0.8436 0.9185 0.9781"}}, "run_times": ["one route's r²SCAN+rVV10 relaxations and elastic bands in our DFT code, with starts and steps from PET-MAD (96 atoms): 818 s on 8 vCPUs (AMD EPYC).", "a search for paths with PET-MAD, and its r²SCAN+rVV10 saddles in our DFT code, 2 runs (96 atoms): 2,346 to 5,921 s each on 16 vCPUs (AMD EPYC).", "r²SCAN+rVV10 single points in our DFT code, with a search for lower electronic states and Bader charges (96 atoms): 492 s on 16 vCPUs (AMD EPYC).", "the phases, bands and saddle relaxed again in r²SCAN, in our DFT code, with steps from PET-MAD (96 atoms): 627 s on 8 vCPUs (AMD EPYC).", "r²SCAN single points in our DFT code, with a search for lower electronic states (96 atoms): 222 s on 16 vCPUs (AMD EPYC).", "the phases, bands and saddle relaxed again in PBEsol, in our DFT code, with steps from PET-MAD (96 atoms): 358 s on 8 vCPUs (AMD EPYC).", "PBEsol single points in our DFT code, with a search for lower electronic states (96 atoms): 53 s on 16 vCPUs (AMD EPYC).", "the phases, bands and saddle relaxed again in LDA, in our DFT code, with steps from PET-MAD (96 atoms): 404 s on 8 vCPUs (AMD EPYC).", "LDA single points in our DFT code, with a search for lower electronic states (96 atoms): 57 s on 16 vCPUs (AMD EPYC).", "HSE06 single points in our DFT code, with a search for lower electronic states (96 atoms): 50 s on one H200.", "r²SCAN+rVV10 single points in our DFT code, with a search for lower electronic states and Berry phases (96 atoms): 301 s on 16 vCPUs (AMD EPYC).", "r²SCAN single points in our DFT code, with a search for lower electronic states and Berry phases (96 atoms): 245 s on 16 vCPUs (AMD EPYC).", "PBEsol single points in our DFT code, with a search for lower electronic states and Berry phases (96 atoms): 84 s on 16 vCPUs (AMD EPYC).", "LDA single points in our DFT code, with a search for lower electronic states and Berry phases (96 atoms): 64 s on 16 vCPUs (AMD EPYC)."]}